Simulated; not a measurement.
{"formula": "Hf", "space_group": "P6/mmm", "property": "electric field gradients and quadrupole couplings", "method": {"name": "r²SCAN", "program": "dft", "known_error": "In our tests on 74 crystals, 83 quadrupole couplings of various elements lay typically 10% from the measured ones, and within 25% four times in five, though small ones can be far off."}, "notes": ["The gradients are for atoms at rest. Vzz is the tensor's principal value of largest size. A coupling is the size of eQVzz/h, for the isotope's tabulated quadrupole moment Q (Stone, IAEA, INDC(NDS)-0833, 2021). A site's number counts its element's sites in the structure's order.", "Spin–orbit coupling is left out, which can move the gradients at and beside Hf. In our tests it moved some heavy elements' by next to nothing, and Bi's in Bi₂Se₃ by over half."], "structure": {"cell": {"a": 4.974, "c": 3.089}, "sites": [["Hf", "1a", 0, 0, 0], ["Hf", "2d", "1/3", "2/3", 0.5]], "relaxed_in": "r²SCAN", "starting_structure": "a calculated one from the Open Quantum Materials Database"}, "values": {"sites": {"Hf1": {"Vzz_1e21_V_per_m2": -5.76, "asymmetry": 0.0, "Vzz_axis": "along c (towards a neighbouring Hf)", "isotope": "177Hf", "quadrupole_coupling_size_MHz": 470, "highest_NQR_line_MHz": 101}, "Hf2": {"Vzz_1e21_V_per_m2": -7.08, "asymmetry": 0.0, "Vzz_axis": "along c (towards a neighbouring Hf)", "isotope": "177Hf", "quadrupole_coupling_size_MHz": 577, "highest_NQR_line_MHz": 124}}}, "ground_state": {"method": "r²SCAN", "program": "dft", "energy_above_hull_meV_per_atom": 34, "magnetic_order": "none"}, "notes_on_the_results": {"notes": ["The remaining notes are on the crystal's structure and ground state.", "Another structure of this formula, a measured one (COD 1539076) in space group P6_3/mmc, lies 34 meV per atom below the crystal."]}, "run_times": {"this_property": ["r²SCAN single point with electric field gradients (3 atoms, 19,044 k-points): 12 s on 16 vCPUs (AMD EPYC).", "r²SCAN single point with electric field gradients (3 atoms, 7,514 k-points): 24 s on 4 vCPUs (AMD EPYC).", "Together these used 4.8 vCPU-minutes."]}}